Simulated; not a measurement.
{"formula": "BiInTa2O8", "space_group": "P-1", "property": "Seebeck coefficient against doping and temperature", "of": {"carriers": "holes"}, "method": {"name": "Boltzmann equation at a constant relaxation time, on HSE06's bands with spin–orbit coupling, as our own script fitted them to its levels and r²SCAN's", "program": "The DFT code and BoltzTraP2 26.3.1", "known_error": "In our only tests with gaps over 1 eV in r²SCAN, on three oxides and TiCoSb, whose gaps reach 2.2 eV, it fell short of all 14 measured coefficients, typically by a third."}, "notes": ["BoltzTraP2 interpolated the bands from 295 k-points that symmetry leaves distinct, and misses further points near the edges by about 1 meV.", "Each mass is that of one parabolic band with as many holes and the same conductivity or Seebeck coefficient.", "The values without an axis are for grains of all orientations side by side. In so low a symmetry the axes are the conductivity's principal ones, which are found anew at each doping and temperature.", "While one sign of carrier conducts, the coefficient depends on how the relaxation time changes with energy, and not on its length. The second set of values has scattering in proportion to the density of states, which in doped crystals missed measurements by more, nearly always falling short, and sometimes had the wrong sign.", "Doping only moves the Fermi level in the static crystal's bands, which is crude at 10²¹ per cm³. Phonon drag and polarons are left out, and whether the crystal can be so doped or so heated isn't calculated.", "The remaining notes are on the crystal's structure and ground state.", "With spin–orbit coupling a gap in r²SCAN is usually too narrow, so it needn't be nearer the real one than the gap without."], "caution": "Some of these results are doubtful; see the notes after them.", "structure": {"cell": {"a": 5.368, "b": 7.6, "c": 7.643, "alpha": 100.68, "beta": 91.41, "gamma": 91.85}, "sites": [["Bi", "2i", 0.2477, 0.12, 0.3693], ["In", "2i", 0.2186, 0.1818, 0.8665], ["Ta", "2i", 0.2519, 0.6791, 0.8255], ["Ta", "2i", 0.2788, 0.654, 0.3196], ["O", "2i", 0.0241, 0.8347, 0.3746], ["O", "2i", 0.0694, 0.4429, 0.2918], ["O", "2i", 0.0891, 0.906, 0.8213], ["O", "2i", 0.1317, 0.6782, 0.0596], ["O", "2i", 0.3647, 0.6714, 0.5643], ["O", "2i", 0.4114, 0.4376, 0.8009], ["O", "2i", 0.4313, 0.199, 0.1037], ["O", "2i", 0.4912, 0.8877, 0.3154]], "relaxed_in": "r²SCAN", "starting_structure": "a calculated one from the Alexandria database"}, "values": {"net_doping_per_cm3": [1e+18, 1e+19, 1e+20, 1e+21], "seebeck_coefficient_microvolt_per_K": {"300 K": [742, 544, 346, 146], "600 K": [785, 586, 388, 187], "900 K": [808, 609, 410, 210]}, "seebeck_coefficient_with_scattering_by_density_of_states_microvolt_per_K": {"300 K": [726, 527, 331, 145], "600 K": [798, 600, 402, 207], "900 K": [833, 634, 436, 238]}, "seebeck_coefficient_by_axis_microvolt_per_K": {"best conducting": {"300 K": [743, 544, 346, 146], "600 K": [788, 589, 390, 190], "900 K": [810, 611, 413, 212]}, "second": {"300 K": [739, 540, 342, 142], "600 K": [774, 575, 376, 173], "900 K": [795, 597, 398, 197]}, "third": {"300 K": [752, 554, 355, 155], "600 K": [800, 602, 403, 205], "900 K": [824, 625, 427, 226]}}, "conductivity_over_relaxation_time_1e18_per_ohm_m_s": {"300 K": [0.0045, 0.045, 0.45, 4.0], "600 K": [0.0031, 0.031, 0.31, 2.8], "900 K": [0.0025, 0.025, 0.25, 2.3]}, "conductivity_over_relaxation_time_by_axis_1e18_per_ohm_m_s": {"best conducting": {"300 K": [0.0074, 0.074, 0.73, 6.5], "600 K": [0.0052, 0.052, 0.51, 4.7], "900 K": [0.0041, 0.041, 0.41, 3.9]}, "second": {"300 K": [0.0046, 0.046, 0.45, 3.9], "600 K": [0.003, 0.03, 0.29, 2.6], "900 K": [0.0022, 0.022, 0.22, 2.0]}, "third": {"300 K": [0.0017, 0.017, 0.17, 1.5], "600 K": [0.0013, 0.013, 0.13, 1.2], "900 K": [0.0011, 0.011, 0.11, 1.0]}}, "fermi_level_below_the_valence_band_top_eV": {"300 K": [-0.17, -0.11, -0.05, 0.02], "600 K": [-0.39, -0.27, -0.15, -0.02], "900 K": [-0.62, -0.44, -0.26, -0.07]}, "conductivity_mass_in_electron_masses": {"300 K": [6.2, 6.2, 6.3, 7.1], "600 K": [9.0, 9.0, 9.0, 9.9], "900 K": [11, 11, 11, 12]}, "seebeck_mass_in_electron_masses": {"300 K": [6.9, 6.9, 6.8, 5.9], "600 K": [4.8, 4.8, 4.7, 4.3], "900 K": [3.8, 3.8, 3.8, 3.5]}, "highest_power_factor_over_relaxation_time_1e10_W_per_m_K2_s": {"300 K": 9.1, "600 K": 10, "900 K": 10}, "doping_at_that_power_factor_per_cm3": {"300 K": 6e+20, "600 K": 9e+20, "900 K": 1e+21}, "seebeck_coefficient_at_that_power_factor_microvolt_per_K": {"300 K": 186, "600 K": 197, "900 K": 210}, "gap_of_these_bands_eV": 4.29}, "ground_state": {"method": "r²SCAN", "program": "dft", "energy_above_hull_meV_per_atom": 29, "magnetic_order": "none"}, "notes_on_the_results": {"notes": ["The holes are so heavy that they may hop rather than move in bands, which the calculation assumes.", "The bands are r²SCAN's, corrected by a fit to HSE06's own levels at 37 k-points. Near the edges the fit misses a point that is left out of it by about 3 meV, on average.", "The bands have a gap of 4.29 eV, against a gap of 3.48 eV in r²SCAN with spin–orbit coupling.", "Within 0.3 eV of their top, the valence bands have maxima at the zone-boundary point k = (0, 0.5, −0.5) (one valley) and at a point near k = (−0.24, 0.46, 0.02) (2 valleys, 0.14 eV lower). Here k is in the reciprocal axes of the conventional cell. Valleys with a barrier of under 15 meV between them count as one.", "The highest power factor is sought among the dopings of 10¹⁷ to 10²¹ per cm³ that give the coefficient the carriers' own sign, and leave the Fermi level within 0.5 eV of the gap. At 900 K it is still rising at one of those limits.", "The remaining notes are on the crystal's structure and ground state.", "Without spin–orbit coupling, a wide gap in r²SCAN of an oxide of Bi is typically within about 10% of the measured edge of absorption."]}, "run_times": {"this_property": ["r²SCAN+SOC single point with band energies, 7 runs (24 atoms, 36 k-points): from 25 s (bands at 7 k-points) to 97 s (bands at 62 k-points) on 16 vCPUs, summing to 6.4 min.", "Gaussian-process model of a hybrid's correction to the bands, 3 runs: 2 s each on 4 vCPUs (Intel Xeon), summing to 6 s.", "HSE06+SOC single point with band energies, 3 runs (24 atoms, 12 k-points, light settings): from 2.2 min (bands at 9 k-points) to 3.2 min (bands at 12 k-points) on 32 vCPUs (Intel Xeon), summing to 7.8 min.", "BoltzTraP2, band interpolation and Boltzmann transport (24 atoms, 14 bands, 295 irreducible k-points): 4 s on 4 vCPUs (Intel Xeon).", "BoltzTraP2, band interpolation and search for valleys (24 atoms, 14 bands, 295 irreducible k-points): 2 s on 4 vCPUs (Intel Xeon).", "Together these used 5.8 vCPU-hours."]}}